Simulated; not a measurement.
{"formula": "Y5Pt2In4", "space_group": "Pbam", "property": "core-level shift in X-ray photoemission", "of": {"line": "In 3d", "reference": "indium, in space group 139"}, "method": {"name": "r²SCAN without spin–orbit coupling, with a core electron lifted to the Fermi level on one atom in a supercell of 88 atoms, and the valence electrons relaxed (ΔSCF). Our own script subtracts the reference crystal's result", "program": "VASP 6.6.1", "known_error": "In our tests on 43 lines of metals it missed the measured shifts by 0.3 eV on average, and Pd's and Pt's in intermetallics were about 0.6 too high."}, "notes": ["The sites of In are numbered as the structure lists them, and a value without a site is the mean over its atoms.", "A positive shift is a higher binding energy than the reference's. The initial-state part is from the level's depth in the ground state, and the screening part is positive where the hole is screened less well than in the reference. Satellites, vibrations and surfaces are left out.", "The level's depth is from the crystal's own cell, and the screening part from two runs of the supercell with the same settings, with the hole and without. There the hole's atom is a species of its own, and the others may have softer PAW files.", "The reference was calculated at its measured structure."], "values": {"binding_energy_from_the_fermi_level_eV": 443.52, "binding_energy_shift_eV": -0.38, "initial_state_part_eV": -0.34, "screening_part_eV": -0.04, "binding_energy_from_the_fermi_level_by_site_eV": {"In1": 443.53, "In2": 443.51}, "binding_energy_shift_by_site_eV": {"In1": -0.37, "In2": -0.39}, "initial_state_part_by_site_eV": {"In1": -0.35, "In2": -0.32}, "screening_part_by_site_eV": {"In1": -0.02, "In2": -0.06}, "counted_from": "the Fermi level", "reference_counted_from": "the Fermi level"}, "structure": {"cell": {"a": 8.072, "b": 18.184, "c": 3.658}, "sites": [["Y", "2a", 0, 0, 0], ["Y", "4g", 0.1149, 0.4155, 0], ["Y", "4g", 0.2418, 0.2209, 0], ["Pt", "4h", 0.0236, 0.3039, 0.5], ["In", "4h", 0.0762, 0.851, 0.5], ["In", "4h", 0.2105, 0.5681, 0.5]], "relaxed_in": "r²SCAN", "starting_structure": "a calculated one from the Materials Cloud three-dimensional crystals database, as copied in the data set Massive Atomic Diversity"}, "ground_state": {"method": "r²SCAN", "program": "our DFT code", "energy_above_hull_meV_per_atom": 0, "magnetic_order": "none"}, "run_times": {"this_property": ["VASP, r²SCAN ground state with its core levels, 2 runs: 42 s (1 atom, 20×20×20 k-mesh) and 2.9 h (22 atoms, 180 k-points) on 16 vCPUs (AMD EPYC).", "VASP, r²SCAN ΔSCF core-level binding energy from a ground state and a core-hole run, 3 runs: from 4.8 min (27 atoms, 75 k-points) to 1.8 h (88 atoms, 16 k-points) on 16 vCPUs, summing to 3.1 h.", "Together these used 95 vCPU-hours.", "Its runs, timed or not, include those on its reference."]}}